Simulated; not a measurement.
{"formula": "Sc3Ga2Al", "space_group": "P4/mmm", "property": "relaxed structure and formation energy", "method": {"name": "r²SCAN", "program": "dft", "known_error": "On alloys and other crystals with few anions or none in our tests, it missed measured formation enthalpies by 0.05 eV per atom and volumes by 1.5% on average. Its competing phases and elements may have used any of our builds. Put on one zero, their energies agreed within 0.13 meV per atom in nine of ten, but about one magnetic run in fifty ended in another state."}, "notes": ["A learned potential took the relaxation's first steps, and DFT finished it. No distortion of lower symmetry was looked for, except any that an order of spins or orbitals brings, so the crystal may be unstable against one.", "The hull is built from a list of measured and predicted phases of these elements, in the same method. Most of those were relaxed by a learned potential and then loosely by DFT, which in a few left the potential's cell as it was.", "In our tests the cohesive energies of 22 transition metals missed by 0.4 eV per atom on average, and a compound carries its elements' errors in proportion.", "The states at the Fermi level are averaged over about 0.1 eV.", "A label such as Sc1 counts that element's sites, in the structure's order.", "The formation energy is relative to hcp Sc (ferromagnetic in r²SCAN, unlike the real metal; the moments lower that metal by about 40 meV per Sc atom), α-Ga and fcc Al.", "Our list of phases has no other structure of this formula, so none was compared."], "values": {"formation_energy_eV_per_atom": -0.574, "energy_above_hull_meV_per_atom": 55, "cohesive_energy_eV_per_atom": 4.13, "band_gap_eV": 0.0, "states_at_fermi_level_per_eV_per_atom": 0.41, "unenhanced_sommerfeld_coefficient_mJ_per_K2_per_mol_of_atoms": 0.96, "density_g_per_cm3": 4.43, "volume_Å3_per_atom": 18.8, "magnetic_order": "none", "dimensions_of_bonding": 3, "is_polar": false, "nearest_neighbours_Å": {"Sc–Ga": 2.88, "Sc–Al": 2.92}, "neighbours": {"Sc1": "8 Ga at 2.90 Å and 6 Sc (2 at 3.33 and 4 at 3.34 Å)", "Sc2": "4 Ga at 2.88 Å, 4 Al at 2.92 Å and 6 Sc (1 at 3.33, 4 at 3.34 and 1 at 3.44 Å)", "Ga": "8 Sc (4 at 2.88 and 4 at 2.90 Å) [cube]", "Al": "8 Sc at 2.92 Å"}, "shortest_distances_of_other_pairs_Å": {"Ga–Ga": 3.34, "Al–Al": 3.34, "Ga–Al": 3.37}, "lowest_mixture_of_other_formulas": [{"formula": "Sc3Ga2", "space_group": "I4/mcm", "share_of_atoms": 0.556, "formation_energy_eV_per_atom": -0.643, "structure_is_from": "the Materials Project"}, {"formula": "Sc2Ga2Al", "space_group": "P4/mbm", "share_of_atoms": 0.278, "formation_energy_eV_per_atom": -0.663, "structure_is_from": "Alexandria"}, {"formula": "ScAl2", "space_group": "Fd-3m", "share_of_atoms": 0.167, "formation_energy_eV_per_atom": -0.53, "structure_is_from": "the Materials Project"}], "energy_above_that_mixture_meV_per_atom": 55}, "structure": {"cell": {"a": 3.343, "c": 10.093}, "sites": [["Sc", "1a", 0, 0, 0], ["Sc", "2g", 0, 0, 0.3295], ["Ga", "2h", 0.5, 0.5, 0.166], ["Al", "1d", 0.5, 0.5, 0.5]], "relaxed_in": "r²SCAN", "before_relaxation": {"source": "a calculated one from the Alexandria database", "space_group": "P4/mmm", "cell": {"a": 3.277, "c": 10.65}, "sites": [["Sc", "1a", 0, 0, 0], ["Sc", "2g", 0, 0, 0.33], ["Ga", "2h", 0.5, 0.5, 0.1654], ["Al", "1d", 0.5, 0.5, 0.5]]}}, "notes_on_the_results": {"notes": ["The relaxed crystal is itself among the listed phases, one from Alexandria.", "No lower state came from starting with parallel spins."]}, "run_times": {"relaxation_and_ground_state": ["The learned potential PET-MAD, first guess at the structure, which DFT may not use (6 atoms): 10 s on 4 vCPUs (Intel Xeon).", "r²SCAN single point, 5 runs (6 atoms): from 6 s (288 k-points, light settings) to 9 s (768 k-points) on 4 vCPUs (AMD EPYC), summing to 41 s.", "r²SCAN relaxation (6 atoms, 324 k-points, 5 steps): 11 s on 4 vCPUs (AMD EPYC).", "r²SCAN single point with band energies (6 atoms, 392 k-points, bands at 196 k-points): 14 s on 4 vCPUs (AMD EPYC).", "Together these used 5.1 vCPU-minutes."]}}